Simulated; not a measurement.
{"formula": "BaSeF6", "space_group": "R-3m", "property": "electric field gradients and quadrupole couplings", "method": {"name": "r²SCAN", "program": "dft", "known_error": "In our tests on 74 crystals, 83 quadrupole couplings of various elements lay typically 10% from the measured ones, and within 25% four times in five, though small ones can be far off."}, "notes": ["The gradients are for atoms at rest. Vzz is the tensor's principal value of largest size. A coupling is the size of eQVzz/h, for the isotope's tabulated quadrupole moment Q (Stone, IAEA, INDC(NDS)-0833, 2021).", "The remaining notes are on the crystal's structure and ground state.", "The gap of a halide in r²SCAN is typically 25 to 35% too narrow, by our tests."], "structure": {"cell": {"a": 7.506, "c": 7.316}, "sites": [["Ba", "3a", 0, 0, 0], ["Se", "3b", 0, 0, 0.5], ["F", "18h", 0.1176, 0.8824, 0.6639]], "relaxed_in": "r²SCAN", "starting_structure": "a calculated one from the Alexandria database"}, "values": {"sites": {"Ba": {"Vzz_1e21_V_per_m2": 3.61, "asymmetry": 0.0, "Vzz_axis": "along c", "isotope": "137Ba", "quadrupole_coupling_size_MHz": 20.6, "highest_NQR_line_MHz": 10.3}, "Se": {"Vzz_1e21_V_per_m2": -0.077, "asymmetry": 0.0}, "F": {"Vzz_1e21_V_per_m2": 13.0, "asymmetry": 0.27}}}, "ground_state": {"method": "r²SCAN", "program": "dft", "energy_above_hull_meV_per_atom": 44, "magnetic_order": "none"}, "run_times": {"this_property": ["r²SCAN single point with electric field gradients (8 atoms, 320 k-points): 7 s on 4 vCPUs (AMD EPYC)."]}}